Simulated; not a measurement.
{"formula": "Cs3NiH5", "space_group": "P4/mbm", "property": "relaxed structure and formation energy", "method": {"name": "r²SCAN", "program": "dft", "known_error": "On compounds other than oxides and halides in our tests, it missed measured formation enthalpies by 0.06 eV per atom and volumes by 1.6% on average. Its competing phases and elements may have used any of our builds. Put on one zero, their energies agreed within 0.13 meV per atom in nine of ten, but about one magnetic run in fifty ended in another state."}, "notes": ["A learned potential took the relaxation's first steps, and DFT finished it. No distortion of lower symmetry was looked for, except any that an order of spins or orbitals brings, so the crystal may be unstable against one.", "In our tests the cohesive energies of 22 transition metals missed by 0.4 eV per atom on average, and a compound carries its elements' errors in proportion.", "The formation energy leaves out zero-point energy, which matters with so much hydrogen.", "A label such as Cs1 counts that element's sites, in the structure's order.", "The formation energy is relative to bcc Cs, ferromagnetic fcc Ni and H₂ molecules.", "The gap in r²SCAN is typically 20 to 30% too narrow, by our tests."], "structure": {"cell": {"a": 8.05, "c": 6.176}, "sites": [["Cs", "2a", 0, 0, 0], ["Cs", "4h", 0.1817, 0.6817, 0.5], ["Ni", "2d", 0, 0.5, 0], ["H", "2b", 0, 0, 0.5], ["H", "8k", 0.4042, 0.9042, 0.1739]], "relaxed_in": "r²SCAN", "before_relaxation": {"source": "a guess, made by putting other elements into a known structure and scaling its cell", "space_group": "P4/mbm", "cell": {"a": 8.109, "c": 6.205}, "sites": [["Cs", "2a", 0, 0, 0], ["Cs", "4h", 0.1845, 0.6845, 0.5], ["Ni", "2d", 0, 0.5, 0], ["H", "2b", 0, 0, 0.5], ["H", "8k", 0.3979, 0.8979, 0.185]]}}, "values": {"formation_energy_eV_per_atom": -0.249, "energy_above_hull_meV_per_atom": 13, "cohesive_energy_eV_per_atom": 2.29, "band_gap_eV": 1.89, "gap_is_direct": false, "least_direct_gap_eV": 1.97, "density_g_per_cm3": 3.84, "volume_Å3_per_atom": 22.24, "magnetic_order": "none", "dimensions_of_bonding": 3, "is_polar": false, "nearest_neighbours_Å": {"Ni–H": 1.53, "Cs–H": 2.95}, "neighbours": {"Cs1": "10 H (2 at 3.09 and 8 at 3.51 Å)", "Cs2": "8 H (2 at 2.95, 4 at 3.09 and 2 at 3.24 Å)", "Ni": "4 H at 1.53 Å [NiH₄ square]", "H1": "6 Cs (4 at 2.95 and 2 at 3.09 Å)", "H2": "1 Ni at 1.53 Å and 5 Cs (2 at 3.09, 1 at 3.24 and 2 at 3.51 Å)"}, "shortest_distances_of_other_pairs_Å": {"Cs–Ni": 3.72}, "lowest_mixture_of_other_formulas": [{"formula": "CsNiH3", "space_group": "P6_3/mmc", "share_of_atoms": 0.556, "formation_energy_eV_per_atom": -0.264, "structure_is_by_analogy": true}, {"formula": "CsH", "space_group": "Fm-3m", "share_of_atoms": 0.444, "formation_energy_eV_per_atom": -0.26, "structure_is_from": "the Materials Project"}], "energy_above_that_mixture_meV_per_atom": 13}, "notes_on_the_results": {"notes": ["The hull is built from a list of measured and predicted phases of these elements, in the same method. Most of those were relaxed by a learned potential and then loosely by DFT, which in a few left the potential's cell as it was. Where a further search of such a phase's structure and magnetic order ended lower and lowers the hull, that result counts.", "Learned potentials relaxed some other structures of this formula and put them higher, and DFT didn't calculate them. The nearest is in space group I4/mcm, and is estimated to lie about 130 meV per atom higher.", "The relaxed crystal is itself among the listed phases, one built by analogy.", "No moments survive from a start with parallel spins.", "The band gap is indirect, from A to M. The least direct gap lies at M."]}, "run_times": {"relaxation_and_ground_state": ["The learned potential PET-OMat, first guess at the structure, which DFT may not use (18 atoms): 8 s on 4 vCPUs (AMD EPYC).", "r²SCAN single point, 2 runs (18 atoms): 14 s (24 k-points, spin-polarised) and 15 s (96 k-points) on 4 vCPUs (Intel Xeon).", "r²SCAN relaxation (18 atoms, 24 k-points, 4 steps): 18 s on 4 vCPUs (Intel Xeon).", "r²SCAN single point with band energies, 2 runs (18 atoms, 24 k-points): 6 s (bands at 41 k-points) and 13 s (bands at 59 k-points) on 16 vCPUs.", "r²SCAN single point with band energies (18 atoms, 24 k-points, bands at 18 k-points): 17 s on 4 vCPUs (Intel Xeon).", "Together these used 9.9 vCPU-minutes."]}}